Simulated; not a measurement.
{"formula": "MgNi3Si2", "space_group": "P6_3/mmc", "property": "band gap", "method": {"name": "HSE06, without phonons or spin–orbit coupling", "program": "dft", "known_error": "In our tests HSE06 closed several narrow gaps, of up to 0.3 eV, and an optical one of 0.75 eV. A zero can also be false where the real crystal has a lower symmetry."}, "values": {"band_gap_eV": 0.0}, "structure": {"cell": {"a": 3.904, "c": 11.132}, "sites": [["Mg", "2b", 0, 0, 0.25], ["Ni", "2a", 0, 0, 0], ["Ni", "4f", "1/3", "2/3", 0.12], ["Si", "4f", "1/3", "2/3", 0.5885]], "relaxed_in": "r²SCAN", "starting_structure": "a calculated one from the Alexandria database"}, "ground_state": {"method": "r²SCAN", "program": "dft", "energy_above_hull_meV_per_atom": 24, "band_gap_eV": 0.0, "magnetic_order": "none"}, "run_times": {"this_property": ["HSE06 single point with band energies (12 atoms, 147 k-points, bands at 9 k-points): 2.6 min on 16 vCPUs (AMD EPYC)."]}}